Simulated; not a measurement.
{"formula": "Ba3Bi2TeO9", "space_group": "P-3c1", "property": "relaxed structure and ground state", "method": {"name": "r²SCANh", "program": "dft", "in_general": "The crystal is relaxed with density functional theory in a plane-wave PAW code, using r²SCANh, a hybrid of r²SCAN with a tenth of exact exchange, with spin. DFT starts from a learned potential's guess (PET-MAD or PET-OMat) where that lies near the starting structure, and from the starting structure too where the guess goes far. A few collinear magnetic orders are tried wherever a moment survives, and the relaxation keeps the starting symmetry unless such an order lowers it. All this is at 0 K, for perfectly ordered crystals, without zero-point energy, spin–orbit coupling, a Hubbard U or long-range dispersion forces. Here r²SCAN relaxes each crystal first and searches its magnetic orders. r²SCANh then relaxes it again on a coarser k-mesh, and its energy is corrected to the usual mesh by the change that r²SCAN shows between the two. That leaves an error of about 2 meV per atom in an insulator, and up to 20 in a metal. Where both functionals give a crystal no moments and a gap of over 0.15 eV, and r²SCAN shows that the coarser mesh displaces its structure, that is corrected in the same way.", "caveats": ["Spin–orbit coupling, which is left out, may narrow this gap. In our tests on 266 insulators with bismuth, pooled over methods from PBE and r²SCAN to hybrids and G₀W₀, it took 0.45 eV off the gap in the median, and up to 1.7."]}, "structure": {"cell": {"a": 6.197, "c": 14.78}, "sites": [["Ba", "2a", 0, 0, 0.25], ["Ba", "4d", "1/3", "2/3", 0.0804], ["Bi", "4d", "1/3", "2/3", 0.3321], ["Te", "2b", 0, 0, 0], ["O", "6f", 0.4472, 0, 0.25], ["O", "12g", 0.0755, 0.2847, 0.925]], "relaxed_in": "r²SCANh", "starting_structure": "a measured one from the Crystallography Open Database", "before_relaxation": {"space_group": "P-3c1", "cell": {"a": 6.183, "c": 14.864}, "sites": [["Ba", "2a", 0, 0, 0.25], ["Ba", "4d", "1/3", "2/3", 0.081], ["Bi", "4d", "1/3", "2/3", 0.3314], ["Te", "2b", 0, 0, 0], ["O", "6f", 0.4543, 0, 0.25], ["O", "12g", 0.0866, 0.2882, 0.926]]}}, "values": {"volume_Å3_per_atom": 16.38, "density_g_per_cm3": 7.44, "formation_energy_eV_per_atom": -2.083, "band_gap_eV": 3.18, "least_direct_gap_eV": 3.32, "magnetic_order": "none"}, "measured": ["Measured at an unlisted temperature: a = 6.183 Å and c = 14.864 Å (Park and Woodward, International Journal of Inorganic Materials 2, 153, 2000; COD 1521722). The relaxed volume is 0.1% smaller. In the measured cell, the relaxed fractional coordinates put every atom within 0.07 Å of its measured place."], "notes_on_the_results": {"notes": ["Relaxed Ba₃Bi₂TeO₉: space group P-3c1, 30 atoms in the primitive cell, 16.38 Å³ per atom, 7.44 g/cm³", "Neighbours: Ba1 has 12 O (3 at 2.77, 6 at 3.03 and 3 at 3.43 Å) [distorted BaO₁₂ cuboctahedron]. Ba2 has 9 O (3 at 2.70, 3 at 3.10 and 3 at 3.11 Å) [3 more O at 3.52 Å]. Bi has 6 O (3 at 2.19 and 3 at 2.50 Å). Te has 6 O at 1.93 Å [TeO₆ octahedron]. O1 has 2 Bi at 2.19 Å (163° apart) and 4 Ba (1 at 2.77, 2 at 3.10 and 1 at 3.43 Å). O2 has 1 Te at 1.93 Å, 1 Bi at 2.50 Å and 3 Ba (1 at 2.70, 1 at 3.03 and 1 at 3.11 Å). The shortest Ba–Bi distance is 3.67 Å and Ba–Te 3.70 Å.", "Formation energy: −2.083 eV per atom, from bcc Ba (space group Im-3m), rhombohedral Bi (space group R-3m), trigonal Te (space group P3_121) and O₂ molecules.", "Magnetism: no moments.", "r²SCAN had relaxed the crystal to 16.51 Å³ per atom.", "Band gap (r²SCANh): 3.18 eV, indirect, from a point near k = (0.01, 0.25, 0.11) to Γ. At their nearest, the two edges' k-points lie 0.30 Å⁻¹ apart. The least direct gap is 3.32 eV, at Γ. Spin–orbit coupling, which is left out, may narrow this gap. In our tests on 266 insulators with bismuth, pooled over methods from PBE and r²SCAN to hybrids and G₀W₀, it took 0.45 eV off the gap in the median, and up to 1.7. On this structure r²SCAN's gap is 2.60 eV, and its least direct gap is 2.74 eV. Here k is in the reciprocal axes of the conventional cell."]}, "run_times": {"this_calculation": ["r²SCAN single point (30 atoms, 36 k-points, spin-polarised): 11 s on 16 vCPUs (AMD EPYC).", "r²SCAN single point, 3 runs (30 atoms): from 7 s (9 k-points) to 27 s (72 k-points) on 4 vCPUs, summing to 52 s.", "r²SCAN relaxation (30 atoms, 36 k-points, 5 steps): 14 s on 16 vCPUs (AMD EPYC).", "r²SCANh relaxation (30 atoms, 9 k-points, 6 steps): 2.7 min on 16 vCPUs (Intel Xeon).", "r²SCAN single point with band energies, 3 runs (30 atoms, 36 k-points): from 9 s (bands at 15 k-points) to 13 s (bands at 34 k-points) on 16 vCPUs, summing to 31 s.", "r²SCANh single point with band energies (30 atoms, 36 k-points, bands at 1 k-point): 81 s on 16 vCPUs (AMD EPYC).", "Together these used 84 vCPU-minutes."]}}